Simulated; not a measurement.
{"formula": "CaPt2GaGe", "space_group": "P4/nmm", "property": "Bader charges", "method": {"name": "r²SCAN, with Bader's analysis of the density", "program": "our DFT code", "known_error": "In our tests on over 100 crystals, our DFT code's and VASP's mean charges of an element differed by 0.01 e in the median, and by about 0.3 e at most, in perchlorates, where our DFT code's match a calculation with all the electrons."}, "notes": ["Sites are numbered by element in the order of the structure's list, and are given only where an element's atoms differ by 0.05 e or more.", "A Bader charge is not an oxidation state: in a salt it's usually smaller, and in an alloy it also counts how the atoms share the space.", "Our own script averages the atoms' charges, and gives any maximum of the density on a bond between two like atoms of a non-metal or metalloid to those atoms.", "Electrons between the atoms, as in an electride, count as an atom's unless the density has a maximum there.", "The values leave out spin–orbit coupling."], "values": {"mean_charges_e": {"Ca": 1.46, "Pt": -1.15, "Ga": 0.52, "Ge": 0.32}, "charges_of_unlike_sites_e": {"Pt1": -0.82, "Pt2": -1.48}, "mean_basin_volumes_Å3": {"Ca": 13.4, "Pt": 24.5, "Ga": 14.6, "Ge": 16.1}}, "structure": {"origin_choice": 2, "cell": {"a": 4.184, "c": 10.639}, "sites": [["Ca", "2c", 0.25, 0.25, 0.2494], ["Pt", "2a", 0.75, 0.25, 0], ["Pt", "2c", 0.25, 0.25, 0.637], ["Ga", "2b", 0.75, 0.25, 0.5], ["Ge", "2c", 0.25, 0.25, 0.8675]], "relaxed_in": "r²SCAN", "starting_structure": "a calculated one from the Open Quantum Materials Database"}, "ground_state": {"method": "r²SCAN", "program": "our DFT code", "energy_above_hull_meV_per_atom": 0, "magnetic_order": "none"}, "run_times": {"this_property": ["Our DFT code, r²SCAN single point with Bader charges (10 atoms, 486 k-points): 37 s on 4 vCPUs (AMD EPYC)."]}}